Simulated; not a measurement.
{"formula": "LaAgSn2Te4", "space_group": "P2/m", "property": "spin–orbit splittings at the band edges", "method": {"name": "r²SCAN with spin–orbit coupling", "program": "dft", "known_error": "In our tests on 11 semiconductors with no atom heavier than tellurium, r²SCAN's split-off energies were typically 5% under the measured ones (in Carrier and Wei, arXiv:cond-mat/0403409), while its gaps are usually too narrow, and its spin splittings have had only one test against measurement (Sakano et al., arXiv:1205.3005)."}, "notes": ["The bands, and so the gap, were made self-consistent with spin–orbit coupling, with no atom moved.", "The crystal has an inversion, which with time reversal keeps every level twofold, so no band's spins are split.", "Coordinates of k are in the reciprocal axes of the conventional cell.", "The remaining notes are on the crystal's structure and ground state.", "r²SCAN+rVV10 puts Cu's and Ag's filled d levels too high, so such a compound's gap is typically 0.6 to 1.1 eV too narrow, and can close."], "structure": {"cell": {"a": 7.585, "b": 4.486, "c": 7.942, "beta": 109.63}, "sites": [["Ag", "1a", 0, 0, 0], ["La", "1e", 0.5, 0.5, 0], ["Sn", "1f", 0, 0.5, 0.5], ["Sn", "1g", 0.5, 0, 0.5], ["Te", "2m", 0.2445, 0, 0.7476], ["Te", "2n", 0.2389, 0.5, 0.2421]], "relaxed_in": "r²SCAN+rVV10", "starting_structure": "a calculated one from the Alexandria database"}, "values": {"r²SCAN_gap_without_the_coupling_eV": 0.48, "r²SCAN_gap_with_the_coupling_eV": 0.45, "valence_top_at": "near k = (0, 0.15, 0.49)", "conduction_bottom_at": "zone-boundary point k = (0, 0.5, 0.5)", "valence_spin_splitting_meV": 0, "valence_spin_splitting_coefficient_α_eV_Å": 0, "conduction_spin_splitting_meV": 0, "conduction_spin_splitting_coefficient_α_eV_Å": 0}, "ground_state": {"method": "r²SCAN+rVV10", "program": "dft", "energy_above_hull_meV_per_atom": 103, "magnetic_order": "none"}, "notes_on_the_results": {"notes": ["Without the coupling, neither edge is a threefold level that lies clear of the other bands, so no split-off energy is given."]}, "run_times": {"this_property": ["r²SCAN single point, 2 runs (8 atoms): 9 s (36 k-points) and 15 s (144 k-points) on 4 vCPUs (AMD EPYC).", "r²SCAN single point with band energies (8 atoms, 100 k-points, bands at 162 k-points): 9 s on 16 vCPUs (AMD EPYC).", "r²SCAN single point with band energies, 2 runs (8 atoms, 100 k-points): 16 s (bands at 23 k-points) and 25 s (bands at 70 k-points) on 4 vCPUs (AMD EPYC).", "r²SCAN+SOC single point with band energies (8 atoms, 54 k-points, with a search for the band edges over many further k-points): 11 s on 16 vCPUs (AMD EPYC).", "Together these used 9.7 vCPU-minutes."]}}